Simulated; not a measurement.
{"formula": "Mg5Pt4Ge", "space_group": "P4/mmm", "property": "relaxed structure and formation energy", "method": {"name": "r²SCAN", "program": "our DFT code", "known_error": "On alloys and other crystals with few anions or none in our tests, it missed measured formation enthalpies by 0.05 eV per atom and volumes by 1.5% on average. Its competing phases and elements may have used any of our builds. Put on one zero, their energies agreed within 0.13 meV per atom in nine of ten, but about one magnetic run in fifty ended in another state."}, "notes": ["DFT took every step of the relaxation. No distortion of lower symmetry was looked for, except any that an order of spins or orbitals brings, so the crystal may be unstable against one.", "The values with spin–orbit coupling rest on a further run, with no atom moved. All the others leave it out. In our tests on six compounds, our DFT code and VASP differed by 0.01 eV per atom on average in the coupling's effect on the formation energy.", "The hull is built from a list of measured and predicted phases of these elements, in the same method. Most of those were relaxed by a learned potential and then loosely by DFT, which in a few left the potential's cell as it was.", "In our tests the cohesive energies of 22 transition metals missed by 0.4 eV per atom on average, and a compound carries its elements' errors in proportion.", "The states at the Fermi level are averaged over about 0.1 eV.", "A label such as Mg1 counts that element's sites, in the structure's order.", "The formation energy is relative to hcp Mg, fcc Pt and diamond Ge.", "Our list of phases has no other structure of this formula, so none was compared."], "caution": "Some of these results are doubtful; see the notes after them.", "values": {"formation_energy_eV_per_atom": -0.719, "energy_above_hull_meV_per_atom": 77, "cohesive_energy_eV_per_atom": 4.23, "band_gap_eV": 0.0, "states_at_fermi_level_per_eV_per_atom": 0.3, "unenhanced_sommerfeld_coefficient_mJ_per_K2_per_mol_of_atoms": 0.71, "density_g_per_cm3": 10.09, "volume_Å3_per_atom": 16.04, "magnetic_order": "none", "formation_energy_with_spin_orbit_eV_per_atom": -0.684, "band_gap_with_spin_orbit_eV": 0.0, "states_at_fermi_level_with_spin_orbit_per_eV_per_atom": 0.32, "dimensions_of_bonding": 3, "is_polar": false, "nearest_neighbours_Å": {"Mg–Pt": 2.7, "Mg–Ge": 2.86}, "neighbours": {"Mg1": "8 Pt at 2.73 Å and 6 Mg (2 at 3.02 and 4 at 3.21 Å)", "Mg2": "8 Pt (4 at 2.73 and 4 at 2.75 Å) and 6 Mg (1 at 3.01, 1 at 3.02 and 4 at 3.21 Å)", "Mg3": "4 Pt at 2.70 Å, 4 Ge at 2.86 Å and 5 Mg (1 at 3.01 and 4 at 3.21 Å)", "Pt1": "8 Mg at 2.73 Å and 6 Pt (1 at 3.01, 1 at 3.06 and 4 at 3.21 Å)", "Pt2": "8 Mg (4 at 2.70 and 4 at 2.75 Å), 5 Pt (1 at 3.06 and 4 at 3.21 Å) and 1 Ge at 3.21 Å", "Ge": "8 Mg at 2.86 Å, 4 Ge at 3.21 Å and 2 Pt at 3.21 Å"}, "lowest_mixture_of_other_formulas": [{"formula": "MgPt", "space_group": "P4/mmm", "share_of_atoms": 0.4, "formation_energy_eV_per_atom": -0.912, "structure_is_by_analogy": true}, {"formula": "Mg3Pt2Ge2", "space_group": "Pbcm", "share_of_atoms": 0.35, "formation_energy_eV_per_atom": -0.648, "structure_is_by_analogy": true}, {"formula": "Mg3Pt2", "space_group": "C2/c", "share_of_atoms": 0.25, "formation_energy_eV_per_atom": -0.82, "structure_is_from": "our own calculations"}], "energy_above_that_mixture_meV_per_atom": 77, "lower_form_from_a_second_start": {"space_group": "P4/mmm", "cell": {"a": 2.974, "c": 18.216}, "sites": [["Mg", "1a", 0, 0, 0], ["Mg", "2g", 0, 0, 0.1915], ["Mg", "2g", 0, 0, 0.3826], ["Pt", "2h", 0.5, 0.5, 0.0961], ["Pt", "2h", 0.5, 0.5, 0.2885], ["Ge", "1d", 0.5, 0.5, 0.5]]}}, "structure": {"cell": {"a": 3.211, "c": 15.554}, "sites": [["Mg", "1a", 0, 0, 0], ["Mg", "2g", 0, 0, 0.1942], ["Mg", "2g", 0, 0, 0.3877], ["Pt", "2h", 0.5, 0.5, 0.0969], ["Pt", "2h", 0.5, 0.5, 0.2934], ["Ge", "1d", 0.5, 0.5, 0.5]], "relaxed_in": "r²SCAN", "before_relaxation": {"source": "a calculated one from the Alexandria database", "space_group": "P4/mmm", "cell": {"a": 3.262, "c": 15.523}, "sites": [["Mg", "1a", 0, 0, 0], ["Mg", "2g", 0, 0, 0.1937], ["Mg", "2g", 0, 0, 0.3868], ["Pt", "2h", 0.5, 0.5, 0.0969], ["Pt", "2h", 0.5, 0.5, 0.2932], ["Ge", "1d", 0.5, 0.5, 0.5]]}}, "notes_on_the_results": {"notes": ["In a separate calculation of its elastic constants at 0 K, a strain lowered the structure's energy, so it came out mechanically unstable. These values are for it undistorted.", "Started from a learned potential's guess instead, DFT relaxes the crystal into another form, with space group P4/mmm and 16.12 Å³ per atom, which is 32 meV per atom lower, and which the energy above the hull doesn't count.", "Neighbours in that form: Mg1 has 8 Pt at 2.74 Å and 4 Mg at 2.97 Å [cuboctahedron]. Mg2 has 8 Pt (4 at 2.73 and 4 at 2.75 Å) and 4 Mg at 2.97 Å [cuboctahedron]. Mg3 has 4 Pt at 2.71 Å, 4 Mg at 2.97 Å and 4 Ge at 3.00 Å [cuboctahedron]. Pt1 has 8 Mg (4 at 2.73 and 4 at 2.74 Å) and 4 Pt at 2.97 Å [cuboctahedron]. Pt2 has 8 Mg (4 at 2.71 and 4 at 2.75 Å) and 4 Pt at 2.97 Å [cuboctahedron]. Ge has 4 Ge at 2.97 Å and 8 Mg at 3.00 Å. The shortest Pt–Ge distance is 3.85 Å.", "The other values and the later notes are of the crystal, and not of that form.", "No lower state came from starting with parallel spins."]}, "run_times": {"relaxation_and_ground_state": ["The learned potential PET-MAD, first guess at the structure, which DFT may not use (10 atoms): 20 s on 4 vCPUs (AMD EPYC).", "Our DFT code, r²SCAN single point, 14 runs: from 7 s (10 atoms, 196 k-points, light settings) to 31 s (20 atoms, 98 k-points, spin-polarised, light settings) on 4 vCPUs (AMD EPYC), summing to 3.0 min.", "Our DFT code, r²SCAN single point, 3 runs (20 atoms, spin-polarised, light settings): from 10 s (144 k-points) to 32 s (121 k-points) on 16 vCPUs, summing to 54 s.", "Our DFT code, r²SCAN relaxation, 2 runs (10 atoms): 12 s (98 k-points, 5 steps) and 17 s (242 k-points, 4 steps) on 4 vCPUs (AMD EPYC).", "Our DFT code, r²SCAN relaxation, 3 runs (10 atoms): from 8 s (256 k-points, 5 steps) to 13 s (576 k-points, 6 steps) on 16 vCPUs (AMD EPYC), summing to 32 s.", "Our DFT code, r²SCAN single point with band energies (10 atoms, 288 k-points, bands at 145 k-points): 11 s on 16 vCPUs (AMD EPYC).", "Our DFT code, r²SCAN single point with density of states (10 atoms, 162 k-points, 1,296-point k-mesh for the density of states): 13 s on 4 vCPUs (AMD EPYC).", "Our DFT code, r²SCAN+SOC single point with density of states (10 atoms, 162 k-points, 1,296-point k-mesh for the density of states): 23 s on 16 vCPUs (AMD EPYC).", "Together these used 48 vCPU-minutes."]}}